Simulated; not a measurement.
{"step": "Si3H8* → SiH3SiHSiH3* + H*", "covered_by": "PF3*, 3 in the cell, or 2.6 a nm²", "face": "NiSi(111)", "about": "Part of a network of reactions for the thermal atomic layer deposition of NiSi on itself. The slab was cut from the crystal at rev-vdW-DF2's lattice (a = 5.156, b = 3.364, c = 5.600 Å), and is 8.2 Å thick, with its lowest 57% of atoms held and Ni and Si outermost. In rev-vdW-DF2 it had the lowest surface energy, by only 1 to 3%, of 39 endings of 9 low-index faces that aren't polar, each in its smallest cell, at chemical potentials midway between those of the film's equilibria with its two neighbouring solids. In rev-vdW-DF2's tests of this slab with Cl, CO and an adatom, a finer k-mesh than the energies' moved an energy of adsorption by up to 0.01 eV (0.8%), a wider cell (where the site was the same) by 0.009 eV (0.7%), and more held layers by 0.03 eV (2.3%), where the percentages are of those energies' mean size.", "method": "Plane-wave PAW DFT in our DFT code. rev-vdW-DF2 made the structures and vibrations, from starts that learned potentials proposed, and r²SCAN+rVV10, optB88-vdW and RPBE are single points on those structures. optB88-vdW is close kin to rev-vdW-DF2, so their agreement shows little. RPBE has no dispersion, so it binds large fragments too weakly, to the slab and to each other. A star marks what is adsorbed. Energies are electronic, with no zero-point energy unless they say so. PET-MAD ran with D3 dispersion. The slab is Ni42Si48, with its lowest 51 atoms held, in a cell of 1.16 nm² by 27.5 Å, with a dipole correction. Its k-mesh is 2×2 shifted for structures and 3×3 shifted for energies, which are extrapolated from a Gaussian smearing of 0.2 eV. Each energy had a search for lower electronic states. rev-vdW-DF2's also tested for a magnet, and the other methods have spin only where it found one. In a bond or a structure the slab's atoms are marked (s) and the layer's (l), and z is from the slab's highest atom under the layer alone. Atoms count as bonded within 1.22 times the sum of their covalent radii plus 0.1 Å, and hollows of different stacking aren't told apart. Wavenumbers are with the slab held still, so by the reduced mass the stretch of a bond to one of its atoms is too low, by up to about half where that atom is much the lighter. The layer is held still too, so the stretch of a heavy atom's bond to one of its light atoms can be several times too low. The layer's copies are spectators, and whatever the equation names is added to them. Every structure has that same count, which stay whole on the slab but are arranged anew, and its energy is taken against the layer alone, as its own search arranged it, which needn't be the lowest way. What is added can squeeze the spectators into the rest of a small cell, which can cost more than on a wide face at this coverage. Only a metal atom that is added, bare or in a complex, may bond to spectators, and not if one of its ligands is their like. Any other bond to one counts as another species, and so as another step. Whether such a layer would form, or last at a process's temperature, isn't tested here. Each reactant and product is at its lowest found, in a cell of its own with the whole layer. But Si3H8* was sought by landing the free molecule, so a lower form may lie behind a barrier. A path may pass through such a form, and the values still count from the given one.", "the_layer_alone_in_rev-vdW-DF2": {"copies_by_their_bonds": {"P to 1 Ni": 3}}, "search": "The learned potential PET-MAD began 18 scans and 40 guesses with the bonds half made, tried tops in 64 further arrangements of the spectators, and refined the lowest. DFT tried 3 of its lowest paths, and a lower one may exist. Moves between sites, of the spectators too, are taken to be faster than the step.", "known_errors": ["Against 15 barriers of small molecules on Ru, Rh, Ir and NiAl, derived from measurements (three are those of functionals that match molecular beams, one of them RPBE), the mean absolute error was 0.41 eV (46% of the mean size) in rev-vdW-DF2, 0.50 (55%) in r²SCAN+rVV10, 0.35 (39%) in optB88-vdW and 0.16 (18%) in RPBE. On average rev-vdW-DF2 put the 7 from the gas 0.56 eV (77%) too low, the 5 splittings on the surface 0.29 eV (31%) too low and the 3 recombinations 0.28 eV (22%) too high. In rev-vdW-DF2, 29 differences between them of over 0.2 eV (0.87 on average) were 58% off, and 86% had the right sign. So rev-vdW-DF2 missed our pass mark (0.2 eV and 25%, with differences under 50% off and 85% right in sign). RPBE met it. Trends between faces are barely tested. No measured case had a halogen, a precursor or a large ligand, or was on Mo or a silicide.", "That check is of clean faces. Among spectators only two values were checked, water's binding among O on Ru and CO's barrier to burning among O on Rh (with 0.44 of a layer, against the measured 0.5), and the mean absolute error was 0.18 eV (20% of the mean size) in rev-vdW-DF2, 0.33 (37%) in r²SCAN+rVV10, 0.18 (21%) in optB88-vdW and 0.27 (30%) in RPBE. These are too few for a pass.", "A lower arrangement may exist. A fragment that is no step's reactant has seldom had such a start.", "Of 161 random states and tops on covered faces, a search twice as long from another seed found one lower by over 0.1 eV for 29 (18%), by 1.12 eV at most, and only a higher one for 25. It found one for 1 of the 2 that had none.", "In 14 random cases with no spin in the narrower cells, VASP's r²SCAN+rVV10 gave the saddles' heights over their two ends within 0.008 eV of this program's on average (1.0% of their mean size), and 0.04 eV at worst."], "outcome": "The top is a saddle that was converged on DFT's forces, with a negative curvature along its mode. DFT relaxations from its two sides gave the structures before and after it. Those could stop at 0.05 eV/Å, so either may be a shelf and no true minimum.", "top_above_the_reactants_eV": {"covered": {"rev-vdW-DF2": 0.22, "r²SCAN+rVV10": 0.12, "optB88-vdW": 0.39, "RPBE": 0.58, "range": "0.46 eV, 140% of their mean size (0.27 eV without RPBE)"}}, "top_above_the_free_molecule_eV": {"covered": {"rev-vdW-DF2": -0.27, "r²SCAN+rVV10": -0.44, "optB88-vdW": -0.26, "RPBE": 1.21, "range": "1.65 eV, 303% of their mean size (0.18 eV without RPBE)", "signs": "differ, but only by RPBE's"}}, "top_above_the_products_eV": {"covered": {"rev-vdW-DF2": 1.52, "r²SCAN+rVV10": 1.65, "optB88-vdW": 1.61, "RPBE": 1.6, "range": "0.13 eV, 8% of their mean size (0.13 eV without RPBE)"}}, "reaction_energy_eV": {"covered": {"rev-vdW-DF2": -1.29, "r²SCAN+rVV10": -1.52, "optB88-vdW": -1.22, "RPBE": -1.02, "range": "0.50 eV, 40% of their mean size (0.30 eV without RPBE)", "signs": "agree"}, "clean": {"rev-vdW-DF2": -1.34, "r²SCAN+rVV10": -1.53, "optB88-vdW": -1.34, "RPBE": -1.32}}, "rates": {"about": "By transition-state theory, at kT/h over the highest in free energy of the top and the two sides, with no tunnelling, diffusion or count of equivalent paths. Where two fragments meet, a constant is per site, and is to be multiplied by both coverages. The adsorbate's atoms vibrate harmonically on a rigid slab, with imaginary modes and those under 50 cm⁻¹ raised to that, which understates the entropy of what is loosely bound. They leave out the layer's own vibrations and the entropy of its arrangements.", "°C": [200, 300, 400], "forward": {"rev-vdW-DF2_zero_point_change_to_the_top_eV": -0.07, "rev-vdW-DF2_prefactor_over_the_top_at_300_°C_per_s": "3.3e+12", "log10_rate_constant_per_s": {"rev-vdW-DF2": [10.8, 11.2, 11.4], "r²SCAN+rVV10": [11.9, 12.0, 12.1], "optB88-vdW": [9.1, 9.7, 10.2], "RPBE": [7.1, 8.0, 8.8], "range": [4.8, 4.0, 3.3], "range_without_RPBE": [2.8, 2.3, 1.9]}}, "backward": {"rev-vdW-DF2_zero_point_change_to_the_top_eV": -0.09, "rev-vdW-DF2_prefactor_over_the_top_at_300_°C_per_s": "1.3e+13", "log10_rate_constant_per_s": {"rev-vdW-DF2": [-2.2, 0.5, 2.5], "r²SCAN+rVV10": [-3.6, -0.6, 1.5], "optB88-vdW": [-3.2, -0.3, 1.7], "RPBE": [-3.0, -0.2, 1.9], "range": [1.4, 1.1, 1.0], "range_without_RPBE": [1.4, 1.1, 1.0]}}, "from_the_gas": {"about": "Of an ideal gas that is trapped at every collision, and then either leaves or takes this step, on 15 sites a nm². It assumes a free way to where the path begins, which may be a ready hole in the layer, so the real chance may be orders of magnitude lower.", "collisions_per_site_and_s_at_10_Pa": [8400.0, 7600.0, 7000.0], "log10_chance_per_collision_if_the_way_in_is_free": {"rev-vdW-DF2": [-2.1, -2.5, -2.7], "r²SCAN+rVV10": [-0.5, -1.1, -1.5], "optB88-vdW": [-2.2, -2.6, -2.8], "RPBE": [-17.8, -15.5, -13.8], "range": [17.3, 14.4, 12.3], "range_without_RPBE": [1.7, 1.5, 1.3]}}}, "in_rev-vdW-DF2": {"apart": {"Si3H8*": "no bond to the slab", "H*": "H to 1 Si", "SiH3SiHSiH3*": "Si to 1 Ni and 1 Si; H to 1 Ni"}, "along_the_path": {"before": {"eV_against_the_top_on_the_structures_mesh": -0.08, "parting_Si5–H6_Å": 1.67, "bonded": "Si to 1 Ni and 1 Si; H to 1 Ni; H to 1 Si"}, "top": {"eV_against_the_top_on_the_structures_mesh": 0.0, "parting_Si5–H6_Å": 2.0, "bonded": "Si to 1 Ni and 1 Si; H to 1 Ni; H to 1 Si"}, "after": {"eV_against_the_top_on_the_structures_mesh": -0.26, "parting_Si5–H6_Å": 2.74, "bonded": "Si to 1 Ni and 1 Si; H to 2 Ni; H to 1 Si"}}, "at_the_top": {"bonds_to_the_slab_Å": {"Si5–Ni(s)": [2.31], "Si5–Si(s)": [2.5], "H6–Ni(s)": [1.5], "H7–Si(s)": [1.71]}, "own_bonds_Å": {"Si1–H2": 1.49, "Si1–H3": 1.5, "Si1–H4": 1.5, "Si1–Si5": 2.37, "Si5–H7": 1.69, "Si5–Si8": 2.36, "Si8–H9": 1.5, "Si8–H10": 1.49, "Si8–H11": 1.49}, "bader_charge_e": -0.04, "bader_charges_e": {"Si1": 2.07, "Si5": 0.39, "Si8": 2.11}, "work_function_eV": {"the_layer_alone": 5.04, "with_it": 4.77}, "wavenumbers_cm-1": "481i 52 69 85 101 122 132 185 194 235 395 418 429 460 500 501 528 583 812 833 892 903 908 916 1079 1358 1822 2131 2144 2146 2172 2186 2212", "to_the_nearest_spectators_Å": ["H2–F(l) 2.51", "Si5–F(l) 3.04", "Si8–F(l) 3.49"], "structure_Å": "Si1 0.00 0.00 3.20; H2 -1.36 0.47 2.82; H3 0.23 0.24 4.65; H4 0.13 -1.46 2.90; Si5 1.75 1.05 2.00; H6 2.19 -0.71 1.16; H7 0.98 2.46 1.48; Si8 3.19 2.27 3.43; H9 2.34 3.37 3.97; H10 3.62 1.38 4.54; H11 4.36 2.84 2.71; Ni(s) 2.27 0.17 -0.07; Si(s) 1.65 2.42 -0.09; F(l) -3.35 2.00 2.84; F(l) 3.81 -1.06 2.74; F(l) 4.19 5.60 3.10"}}, "notes": ["On the clean face's lowest proposed path DFT found no saddle, as it only falls towards the products, so there is no top to compare.", "In RPBE the reactant lies above the free molecule at this structure, so barriers and rates from that state mean little there."], "doubts": ["The barrier to getting through the layer from the gas has no estimate here, and may be what limits this step.", "Some of these results are doubtful; see the notes after them."], "notes_on_the_results": {"doubts": ["In rev-vdW-DF2 1 of 6 starts of Si3H8* didn't stay as they were. The lowest of those became SiH3SiHSiH3* + H*, 0.09 eV above the given state, which may be short-lived.", "In rev-vdW-DF2 3 of 5 starts of Si3H8* on the clean face didn't stay as they were. The lowest of those became SiH3SiH2SiH2* + H*, 0.87 eV below the given state, which may be short-lived."]}, "run_times": ["a search for a fragment's layers with the learned potential PET-MAD (126 atoms): 3,081 s on 16 vCPUs (AMD EPYC).", "anneals by molecular dynamics, and relaxations with a learned potential, and not DFT (102 atoms): 28 s on one shared H100.", "relaxations with a learned potential, and not DFT (102 atoms): 2 s on one shared H100.", "rev-vdW-DF2 relaxation of a slab in our DFT code, 4 runs (102 atoms): 90 to 108 s each on 16 vCPUs (AMD EPYC).", "rev-vdW-DF2 single point on a slab in our DFT code, with a search for lower electronic states, 4 runs (102 to 113 atoms): 22 to 715 s each on 16 vCPUs (AMD EPYC, Intel Xeon).", "a search for a fragment's poses with the learned potential PET-MAD (101 atoms): 1,032 s on 16 vCPUs (AMD EPYC).", "a search for a step's saddles with the learned potential PET-MAD, 2 runs (101 to 113 atoms): 1,191 to 1,921 s each on 16 vCPUs (AMD EPYC, Intel Xeon).", "a search for a fragment's poses among spectators with the learned potential PET-MAD (113 atoms): 1,208 s on 16 vCPUs (AMD EPYC).", "rev-vdW-DF2 search for a saddle and its ends in our DFT code, with the learned potential PET-MAD choosing the steps (113 atoms): 2,398 s on 16 vCPUs (Intel Xeon).", "r²SCAN+rVV10 single point on a slab in our DFT code, with a search for lower electronic states, 2 runs (102 to 113 atoms): 344 to 429 s each on 16 vCPUs (Intel Xeon).", "optB88-vdW single point on a slab in our DFT code, with a search for lower electronic states, 2 runs (102 to 113 atoms): 57 to 190 s each on 16 vCPUs (AMD EPYC, Intel Xeon).", "RPBE single point on a slab in our DFT code, with a search for lower electronic states, 2 runs (102 to 113 atoms): 80 to 111 s each on 16 vCPUs (Intel Xeon).", "rev-vdW-DF2 force constants of an adsorbate by finite differences in our DFT code, 2 runs (113 atoms): 724 to 1,614 s each on 16 vCPUs (Intel Xeon)."]}